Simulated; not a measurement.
{"property": "adsorption energy", "adsorbate": "RuCp2", "adsorbate_name": "bis(cyclopentadienyl)ruthenium", "adsorbate_formula": "C10H10Ru", "surface": "bare monoclinic HfO₂(001)", "series": ["Adsorption of compounds of Ru on bare monoclinic HfO₂(001), changing the ligands", "Adsorption of the compounds MCp2 on bare monoclinic HfO₂(001), changing the central atom M", "Adsorption of RuCp2 on bare HfO₂, changing its form and face", "Adsorption of RuCp2 on monoclinic HfO₂(001), changing how the surface is ended"], "definition": "The energy of the slab with one adsorbate, less those of the relaxed clean slab and the free adsorbate, so that a negative one means binding. It has no zero-point, thermal or spin–orbit term.", "method": "Plane-wave PAW DFT, with a dipole correction and Gaussian smearing of 0.01 eV, extrapolated to none. r²SCAN+rVV10 relaxed the slabs at a cutoff of 570 eV with the Γ point. rev-vdW-DF2, RPBE-D3, HSE06-D3 and ωB97M-V are self-consistent single points on those structures, at 510 eV (570 for ωB97M-V). D3 is the dftd3 library's, with zero damping for RPBE and Becke–Johnson damping for HSE06. The free adsorbate is in a box, at Γ, relaxed from a conformer that the learned potential OrbMol chose. The DFT code's cutoffs are the middle of a smooth edge, and its single points have its search for lower electronic states. The slab's runs have no spin, and that with the adsorbate was tested for a magnetic state.", "slab": "The slab was cut from the bulk crystal, with 4 trilayers, of which the lowest is held. Its back is bare and relaxed. Its cell has 64 O and 32 Hf, and one adsorbate on one side, which is 0.95 per nm².", "search": "The learned potential PET-MAD with D3 and another learned potential proposed poses from 240 starts and 48 further moves. DFT took a few steps in 10 trials, and went on to relax 2. The search was for the whole molecule, and didn't look for its reactions, whose products may lie much lower. Starts were put in contact, so a barrier may lie between the gas and a structure here.", "known_errors": "Against 25 measured energies of small molecules on bare MgO, TiO₂ and ZnO, r²SCAN+rVV10 passed our check. It missed them by 0.12 eV on average (20% of their mean), always binding too strongly, and changes between like cases by 0.08 eV (23%). The other methods' errors in the energies were 9% in rev-vdW-DF2, 17% in RPBE-D3, 24% in HSE06-D3 and 19% in ωB97M-V. None of those adsorbates had Ru, so this case counts as unchecked. In 76 adsorptions of molecules on silicon and, less often, its oxide and nitride, mostly weak ones, the mean differences from our values corrected to CCSD(T) were 8% (0.05 eV) for r²SCAN+rVV10, 10% for rev-vdW-DF2, 12% for ωB97M-V, 15% for RPBE-D3 and 17% for HSE06-D3. In 70 random cases, two searches that were at least as thorough as this one differed by over 0.05 eV in five (by up to 1.2 eV, or about 50%), and in a sixth only one of them found a minimum with the molecule whole. So a lower structure is missed in a few per cent or more. In 25 cases, 1.3 to 2 times the area moved the energy by 0.02 eV on average (1%), and 0.19 at most. In 27 cases on nine crystalline faces, a slab half as thick again moved it by 0.01 eV on average (1%) and 0.08 at most, but on rutile TiO₂(110) the thickness moved it by up to 0.3 eV (12%).", "notes": ["The energies here count from a higher, metastable form."], "adsorption_energy_eV": {"r²SCAN+rVV10": -1.31, "rev-vdW-DF2": -0.96, "RPBE-D3": -0.89, "HSE06-D3": -1.43, "ωB97M-V": -1.26}, "agreement": "The 5 functionals agree on the sign. They span 0.54 eV, or 41% of r²SCAN+rVV10's value.", "in_r²SCAN+rVV10": {"geometry": {"about": "A bond here is a distance within 0.4 Å of the sum of two covalent radii, or 0.3 Å with H.", "binding": "2 of its C are each bonded to 1 Hf of the surface. Within the slab 1 Hf–O bond opened and 1 Hf–O bond formed.", "bonds_to_the_surface": {"adsorbate C (which had bonds to 2 C, 1 H and 1 Ru) to surface Hf (which had bonds to 5 O)": {"ang": [2.59, 2.67], "bond_index_ICOBI": [0.16, 0.13]}}, "height_of_its_lowest_C_over_the_outermost_O_ang": 1.64, "its_most_changed_bonds_free_and_adsorbed_ang": {"C–C": [[1.429, 1.471], [1.429, 1.441], [1.429, 1.422], [1.429, 1.423]], "Ru–C": [[2.177, 2.151], [2.178, 2.153], [2.177, 2.191], [2.178, 2.169]]}, "largest_move_in_the_slab_but_for_H_ang": {"O": 1.89}, "shortest_distance_to_its_periodic_images_ang": 5.71}, "parts_of_the_energy_eV": {"straining_the_slab": 0.36, "straining_the_adsorbate": 0.09, "between_its_periodic_images_without_the_slab": -0.01, "joining_the_two_in_those_shapes": -1.75}, "rVV10's_term_within_the_whole_eV": -0.49, "bader_charges_e": {"net_on_the_adsorbate's_atoms": 0.09, "at_its_closest_bonds_before_and_after": {"adsorbate C (which had bonds to 2 C, 1 H and 1 Ru)": [-0.11, -0.33], "surface Hf (which had bonds to 5 O)": [2.65, 2.59]}}, "dipole_of_the_free_adsorbate_debye": 0.0, "shift_of_the_vacuum_level_on_adsorption_eV": -1.14, "other_relaxed_structures": [{"binding": "1 of its C is bonded to 1 Hf of the surface. Within the slab 1 Hf–O bond opened.", "closest_bonds": ["adsorbate C (which had bonds to 2 C, 1 H and 1 Ru) to surface Hf (which had bonds to 5 O), 2.80 Å"], "energy_from_the_same_zero_eV": -0.78}], "structure": {"about": "In Å, from the slab's nearest atom, with z along the outward normal.", "cell_ang": [[10.179, 0.0, 0.0], [0.0, 10.368, 0.0], [0.0, 0.0, 31.0]], "adsorbate": ["Ru 1.59 3.29 3.57", "C 3.11 3.65 2.04", "C 1.87 4.27 1.67", "C 0.87 3.20 1.54", "C 1.53 1.96 1.85", "C 2.89 2.25 2.15", "H 4.05 4.16 2.15", "H 1.69 5.33 1.58", "H -0.20 3.35 1.39", "H 1.06 0.99 1.81", "H 3.65 1.52 2.39", "C -0.01 3.70 5.00", "C 1.00 4.70 5.13", "C 2.22 4.05 5.50", "C 1.95 2.65 5.60", "C 0.58 2.43 5.29", "H -1.04 3.87 4.71", "H 0.87 5.75 4.96", "H 3.16 4.53 5.68", "H 2.67 1.89 5.87", "H 0.07 1.48 5.28"], "nearest_atoms_of_the_slab": ["O 0.00 0.00 0.00", "O -0.20 5.49 0.05", "Hf 0.96 4.24 -0.84", "O 4.71 2.70 -0.07", "O 5.16 5.48 0.02", "O -2.26 2.74 -0.33", "O 2.45 5.26 -1.54", "Hf -1.08 1.36 -1.12", "O 2.73 7.91 -0.26", "O 0.55 2.51 -1.82", "O 5.29 -0.23 -0.04", "Hf 1.30 -1.16 -0.93", "Hf 6.16 3.88 -0.81", "O 2.59 0.25 -1.48", "Hf 4.42 1.17 -1.22", "Hf 3.95 6.57 -1.09"]}}, "orbital_levels_from_the_vacuum_eV": {"about": "A thin slab's edges differ from a thick crystal's, and may be those of either face. An empty level within 1.2 eV of the vacuum is left out.", "r²SCAN+rVV10": {"clean_slab_over_the_whole_zone": {"highest_filled": -7.39, "lowest_empty": -3.16}, "free_adsorbate": {"highest_filled": -4.82}, "with_the_adsorbate_on_the_mesh": {"highest_filled": -5.27, "lowest_empty": -2.01, "shares_of_those_on_the_adsorbate": [0.99, 0.04]}}, "HSE06": {"clean_slab_over_the_whole_zone": {"highest_filled": -8.09, "lowest_empty": -2.76}, "free_adsorbate": {"highest_filled": -5.63}, "with_the_adsorbate_on_the_mesh": {"highest_filled": -6.08, "lowest_empty": -1.69, "shares_of_those_on_the_adsorbate": [0.99, 0.01]}}}, "runs_below": "They are those on the slab with its adsorbate, and any that ran out of memory. The references' had like inputs, and are left out with their warnings. The first steps were stopped after six on purpose, which the DFT code can call a failure.", "run_times": ["relaxations with a learned potential, and not DFT (117 atoms): 41 s on one shared H100.", "search for poses with the learned potential PET-MAD-S 1.6.0 and D3 (117 atoms): 2,149 s on 16 vCPUs (AMD EPYC).", "r²SCAN+rVV10 first steps from several poses in the DFT code, 3 runs (117 atoms): 280 to 461 s each on 8 vCPUs (AMD EPYC).", "r²SCAN+rVV10 relaxation, 2 runs (117 atoms): 259 to 379 s each on 8 vCPUs (AMD EPYC).", "r²SCAN+rVV10 single point, 2 runs (117 atoms): 337 to 641 s each on 8 vCPUs (AMD EPYC).", "rev-vdW-DF2 and RPBE single points (117 atoms): 76 s on 8 vCPUs (AMD EPYC).", "HSE06 single point (117 atoms): 23 s on one H200.", "ωB97M-V single point (117 atoms): 38 s on one H200."]}